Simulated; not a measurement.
{"formula": "CsMoF6", "space_group": "Immm", "property": "relaxed structure and formation energy", "method": {"name": "r²SCAN+U (U = 2.7 eV on Mo)", "program": "dft", "known_error": "On oxides and halides with a U in our tests, it missed measured formation enthalpies by 0.03 eV per atom and volumes by 1% on average. Its competing phases and elements may have used any of our builds. Put on one zero, their energies agreed within 0.13 meV per atom in nine of ten, but about one magnetic run in fifty ended in another state."}, "notes": ["A learned potential took the relaxation's first steps, and DFT finished it. No distortion of lower symmetry was looked for, except any that an order of spins or orbitals brings, so the crystal may be unstable against one.", "The hull is built from a list of measured and predicted phases of these elements, in the same method. Most of those were relaxed by a learned potential and then loosely by DFT, which in a few left the potential's cell as it was.", "The energies of the metals with a U, and of O₂, F₂ and Cl₂, each have a shift that is fitted to measured formation enthalpies.", "In our tests on fluorides of Cr and Co, the method favoured the metal's higher valence by about 0.2 eV per metal atom, which bears on the energy above the hull.", "A label such as F1 counts that element's sites, in the structure's order.", "The formation energy is relative to bcc Cs, Mo's fitted energy and F₂'s fitted energy.", "The gap in r²SCAN+U may be too narrow, but a U on Mo or W can also open a gap in a crystal that is really a metal.", "r²SCAN+U can choose the wrong magnetic order, or give one to a crystal that really has none.", "A U can give moments to a compound with one d electron that really has none, as it does the metal SrVO₃, and VO₂, whose ions really pair.", "With a U, an order of the d orbitals can distort a crystal far more than it really does."], "caution": "Some of these results are doubtful; see the notes after them.", "structure": {"cell": {"a": 6.839, "b": 7.059, "c": 9.77}, "sites": [["Cs", "2a", 0, 0, 0], ["Mo", "2c", 0.5, 0.5, 0], ["F", "4i", 0, 0, 0.3046], ["F", "8n", 0.3103, 0.307, 0]], "relaxed_in": "r²SCAN+U (U = 2.7 eV on Mo)", "before_relaxation": {"source": "a guess, made by putting other elements into another crystal's structure, and relaxing or resizing it with learned potentials", "space_group": "Fm-3m", "cell": {"a": 9.859}, "sites": [["Cs", "4a", 0, 0, 0], ["Mo", "4b", 0.5, 0.5, 0.5], ["F", "24e", 0.3088, 0, 0]]}}, "values": {"formation_energy_eV_per_atom": -2.837, "energy_above_hull_meV_per_atom": 39, "band_gap_eV": 1.71, "gap_is_direct": true, "least_direct_gap_eV": 1.71, "density_g_per_cm3": 2.41, "volume_Å3_per_atom": 29.48, "magnetic_order": "ferromagnetic", "kind_of_order_is_decided_in_this_method": false, "net_moment_μB_per_formula_unit": 1.0, "dimensions_of_bonding": 3, "is_polar": false, "nearest_neighbours_Å": {"Mo–F": 1.88, "Cs–F": 2.98}, "neighbours": {"Cs": "6 F (2 at 2.98 and 4 at 3.03 Å) [CsF₆ octahedron]", "Mo": "6 F (4 at 1.88 and 2 at 1.91 Å) [MoF₆ octahedron]", "F1": "1 Mo at 1.91 Å and 1 Cs at 2.98 Å", "F2": "1 Mo at 1.88 Å and 1 Cs at 3.03 Å"}, "lowest_mixture_of_other_formulas": [{"formula": "CsMo2F11", "space_group": "P2_1/c", "share_of_atoms": 0.438, "formation_energy_eV_per_atom": -2.767, "structure_is_by_analogy": true}, {"formula": "CsMoF7", "space_group": "Pa-3", "share_of_atoms": 0.281, "formation_energy_eV_per_atom": -2.768, "structure_is_from": "the Materials Project"}, {"formula": "Cs2MoF6", "space_group": "P-3m1", "share_of_atoms": 0.281, "formation_energy_eV_per_atom": -3.012, "structure_is_from": "our own calculations"}], "energy_above_that_mixture_meV_per_atom": -1}, "measured": ["Measured on CsMoF6 (R-3): formation enthalpy -2117 kJ/mol (298 K, alkaline hypochlorite hydrolysis calorimetry)."], "notes_on_the_results": {"notes": ["The lowest orders that were compared lie within 1 meV per magnetic atom of each other, so in this method the crystal would order only below about 10 K, if at all, unless other pairs of spins couple more strongly.", "The crystal's relaxation began in space group Fm-3m with 8 atoms in the primitive cell, and didn't keep that symmetry.", "The crystal lies 39 meV per atom above another structure of this formula, one from OQMD in space group R-3. That structure has a formation energy of −2.876 eV per atom and 18.0 Å³ per atom, and is listed with 8 atoms in its primitive cell. On its own mesh of k-points, that structure's gap is 1.7 eV in r²SCAN+U (a full calculation may find another magnetic order, and a gap that differs by about 1 eV).", "The magnetic order is undecided, since the lowest states are too close to rank with confidence.", "Occupations of the d shells' natural orbitals, out of 1 for each spin, with U = 2.7 eV on Mo: Mo, majority 0.96, 0.34, 0.33, 0.28, 0.27 and minority 0.32 × 2, 0.25 × 2, 0.21.", "The electrons with a U may settle in several states, and this is the lowest that a search found in this cell. The orbitals with a U have less symmetry than the starting structure, and the atoms were free to follow.", "The band gap is direct, at the zone-boundary point k = (0, 0, 1). Both edges of the gap belong to the majority spin. Here k is in the reciprocal axes of the conventional cell."]}, "run_times": {"relaxation_and_ground_state": ["The learned potential PET-MAD, first guess at the structure, which DFT may not use (8 atoms): 17 s on 4 vCPUs (Intel Xeon).", "r²SCAN+U single point (8 atoms, 4×4×4 k-mesh, spin-polarised): 8 s on 4 vCPUs (Intel Xeon).", "r²SCAN+U search for the lowest filling of the orbitals, 3 runs (8 atoms, 16 k-points, spin-polarised, light settings): 6 to 70 s each on 4 vCPUs (Intel Xeon), summing to 2.1 min.", "r²SCAN+U single point, 14 runs: from 6 s (8 atoms, 3×3×3 k-mesh, spin-polarised, light settings) to 21 s (8 atoms, 48 k-points, spin-polarised) on 4 vCPUs (Intel Xeon), summing to 2.8 min.", "r²SCAN+U relaxation, 3 runs (8 atoms, spin-polarised): from 18 s (48 k-points, 5 steps) to 57 s (48 k-points, 11 steps) on 4 vCPUs (Intel Xeon), summing to 1.7 min.", "r²SCAN+U relaxation, 3 runs (spin-polarised, 2 steps): from 8 s (8 atoms, 192 k-points) to 17 s (16 atoms, 96 k-points) on 16 vCPUs, summing to 36 s.", "r²SCAN+U single point with band energies (8 atoms, 192 k-points, bands at 51 k-points, spin-polarised): 10 s on 16 vCPUs (Intel Xeon).", "r²SCAN+U single point with band energies (8 atoms, 192 k-points, bands at 13 k-points, spin-polarised): 18 s on 4 vCPUs (Intel Xeon).", "Together these used 41 vCPU-minutes."]}}